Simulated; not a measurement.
{"formula": "K3NdSm2Se6", "space_group": "C2/m", "property": "relaxed structure and formation energy", "method": {"name": "r²SCAN+rVV10", "program": "our DFT code"}, "notes": ["A learned potential took the relaxation's first steps, and DFT finished it. No distortion of lower symmetry was looked for, except any that an order of spins or orbitals brings, so the crystal may be unstable against one.", "The hull is built from a list of measured and predicted phases of these elements, in the same method. Most of those were relaxed by a learned potential and then loosely by DFT, which in a few left the potential's cell as it was.", "A label such as K1 counts that element's sites, in the structure's order.", "The formation energy is relative to bcc K, double hcp Nd, rhombohedral Sm and trigonal Se.", "Our list of phases has no other structure of this formula, so none was compared.", "Nd and Sm are calculated as trivalent, with their 4f electrons held in the core, so those moments and levels are left out. Their PAW files are pslibrary's, regenerated with an added f projector that was set by agreement with VASP.", "Holding 4f in the core leaves false steps in formation energy from one lanthanide to the next. The energy above the hull mostly cancels these steps. A frozen 4f shell overstates the lanthanides' contraction. In our r²SCAN tests against measured cells, insulators' volumes were typically 2% too large with Pr or Nd and 1 to 2% too small with Dy to Tm, against 0.5% too large with Y, La or Lu. Sm's empty 4f level may really lie below the conduction band, and narrow the gap.", "The gap in r²SCAN+rVV10 is usually too narrow, unless a real 4f level lies inside it."], "values": {"formation_energy_eV_per_atom": -2.044, "energy_above_hull_meV_per_atom": 1, "band_gap_eV": 2.16, "gap_is_direct": false, "least_direct_gap_eV": 2.59, "density_g_per_cm3": 4.79, "volume_Å3_per_atom": 29.91, "magnetic_order_without_4f_moments": "none", "dimensions_of_bonding": 3, "is_polar": false, "nearest_neighbours_Å": {"Sm–Se": 2.94, "Nd–Se": 2.97, "K–Se": 3.27}, "neighbours": {"K1": "6 Se (2 at 3.27 and 4 at 3.30 Å) [KSe₆ octahedron, angles 81 to 99°]", "K2": "6 Se (2 at 3.27, 2 at 3.29 and 2 at 3.30 Å) [KSe₆ octahedron, angles 81 to 99°]", "Nd": "6 Se at 2.97 Å [NdSe₆ octahedron, angles 87 to 93°]", "Sm": "6 Se at 2.94 Å [SmSe₆ octahedron, angles 87 to 93°]", "Se1": "2 Sm at 2.94 Å, 1 Nd at 2.97 Å and 3 K (1 at 3.27 and 2 at 3.29 Å)", "Se2": "2 Sm at 2.94 Å, 1 Nd at 2.97 Å and 3 K (1 at 3.27 and 2 at 3.30 Å)"}, "lowest_mixture_of_other_formulas": [{"formula": "KSmSe2", "space_group": "R-3m", "share_of_atoms": 0.667, "formation_energy_eV_per_atom": -2.05, "structure_is_from": "the Materials Project"}, {"formula": "KNdSe2", "space_group": "R-3m", "share_of_atoms": 0.333, "formation_energy_eV_per_atom": -2.036, "structure_is_by_analogy": true}], "energy_above_that_mixture_meV_per_atom": 1}, "structure": {"cell": {"a": 7.403, "b": 12.82, "c": 7.958, "beta": 108.07}, "sites": [["K", "2a", 0, 0, 0], ["K", "4g", 0, 0.334, 0], ["Nd", "2d", 0, 0.5, 0.5], ["Sm", "4h", 0, 0.1668, 0.5], ["Se", "4i", 0.2343, 0, 0.7125], ["Se", "8j", 0.2393, 0.3317, 0.7127]], "relaxed_in": "r²SCAN+rVV10", "before_relaxation": {"source": "a calculated one from the Alexandria database", "space_group": "C2/m", "cell": {"a": 7.475, "b": 12.947, "c": 8.096, "beta": 107.92}, "sites": [["K", "2a", 0, 0, 0], ["K", "4g", 0, 0.3336, 0], ["Nd", "2d", 0, 0.5, 0.5], ["Sm", "4h", 0, 0.1667, 0.5], ["Se", "4i", 0.2337, 0, 0.7097], ["Se", "8j", 0.238, 0.3319, 0.7096]]}}, "notes_on_the_results": {"notes": ["Through its 6 Se, Nd shares edges with 6 Sm. Through its 6 Se, Sm shares edges with 3 Nd and 3 Sm. That count leaves out K.", "No moments survive from a start with parallel spins.", "The band gap is indirect, from Γ to the zone-boundary point k = (0, 1, 0). The least direct gap lies at a point near k = (0, 0.84, 0). Here k is in the reciprocal axes of the conventional cell."], "on_the_method": {"known_error": "On compounds with a large volume per atom in our tests, it missed measured formation enthalpies by 0.06 eV per atom and volumes by 1.7% on average. Its competing phases and elements may have used any of our builds. Put on one zero, their energies agreed within 0.13 meV per atom in nine of ten, but about one magnetic run in fifty ended in another state."}}, "run_times": {"relaxation_and_ground_state": ["The learned potential PET-OMat, first guess at the structure, which DFT may not use (12 atoms): 12 s on 4 vCPUs (AMD EPYC).", "Our DFT code, r²SCAN+rVV10 single point (12 atoms, 3×3×3 k-mesh, spin-polarised): 50 s on 4 vCPUs (Intel Xeon).", "Our DFT code, r²SCAN+rVV10 single point (12 atoms, 5×5×5 k-mesh): 16 s on 16 vCPUs (Intel Xeon).", "Our DFT code, r²SCAN+rVV10 relaxation (12 atoms, 3×3×3 k-mesh, 5 steps): 8 s on 16 vCPUs (Intel Xeon).", "Our DFT code, r²SCAN+rVV10 single point with band energies, 3 runs (12 atoms, 3×3×3 k-mesh): from 11 s (bands at 60 k-points) to 22 s (bands at 69 k-points) on 16 vCPUs (Intel Xeon), summing to 46 s.", "Together these used 23 vCPU-minutes."]}}